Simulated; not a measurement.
{"formula": "Cu2Cd3Cl8", "space_group": "C2/m", "property": "orbital make-up of the electronic states", "method": {"name": "r²SCAN+rVV10, with Löwdin's projections of the states", "program": "our DFT code", "known_error": "In our tests on 61 crystals, our DFT code and VASP agreed within 0.05 eV on a centre and 1 point on a share nine times in ten, but another choice of orbitals often changes a share by 10 to 60% of itself, and typically moves a centre by 0.1 eV, or by 0.3 for an early metal's d and 0.7 for a metal's p."}, "notes": ["Our DFT code projects the states on free atoms' orbitals, made orthogonal by Löwdin's method, and our own script averages over energy, so counts and shares are approximate.", "A shell's centre is the mean energy of the middle 80% of its filled states, over all its element's atoms, and its marks are the means around their 10% and 90% points. Its count includes its share of the bonds, so a formally empty shell has one too.", "In our tests against measurement (in arXiv:1505.05245 and arXiv:2007.11150), r²SCAN put the d states of Zn and Cd 1.6 to 3.2 eV too high.", "Energies are from the valence-band top, and states are counted down to −12 eV, or −17 for Cd 4d and Cl 3p. A shell may have gaps between its marks, so its centre is a mean and needn't be a level. Weight in a distant band can pull a mark far out, and the centre too.", "The shares of the highest filled and the lowest empty state are means over any states that are degenerate with them. Those within 0.3 eV can differ, since a flatter band nearby can outweigh that state.", "The remaining notes are on the crystal's structure and ground state.", "r²SCAN binds monovalent Cu in halides too weakly against divalent Cu and the metal, by 0.3 to 0.5 eV for each Cu atom in our tests against measurement. So it makes the real CuCl, CuBr and CuI unstable, and halides with less Cu too stable.", "r²SCAN+rVV10 puts Cu's and Ag's filled d levels too high, so such a compound's gap is typically 1 to 2 eV too narrow, and can close."], "caution": "Some of these results are doubtful; see the notes after them.", "values": {"filled_shells": {"Cu 3d": {"electrons_per_atom": 9.8, "centre_eV": -0.62, "lower_mark_eV": -2.7, "upper_mark_eV": -0.1}, "Cd 4d": {"electrons_per_atom": 10.0, "centre_eV": -8.53, "lower_mark_eV": -8.8, "upper_mark_eV": -7.9}, "Cl 3p": {"electrons_per_atom": 5.6, "centre_eV": -3.8, "lower_mark_eV": -5.6, "upper_mark_eV": -2.2}}, "shares_within_0.3_eV_of_the_valence_band_top_percent": {"Cu 3d": 82, "Cl 3p": 15, "the rest": 3}, "shares_within_0.3_eV_of_the_conduction_band_bottom_percent": {"Cl 3p": 14, "Cu 3d": 2, "the rest": 84}, "shares_of_the_highest_filled_state_percent": {"Cu 3d": 76, "Cl 3p": 22, "the rest": 1}, "shares_of_the_lowest_empty_state_percent": {"Cl 3p": 11, "Cu 3d": 2, "the rest": 87}}, "structure": {"cell": {"a": 12.49, "b": 7.635, "c": 6.601, "beta": 110.73}, "sites": [["Cu", "4i", 0.3863, 0, 0.923], ["Cd", "2a", 0, 0, 0], ["Cd", "4h", 0, 0.2542, 0.5], ["Cl", "4i", 0.1248, 0, 0.7488], ["Cl", "4i", 0.3726, 0, 0.2542], ["Cl", "8j", 0.1251, 0.245, 0.2539]], "relaxed_in": "r²SCAN+rVV10", "starting_structure": "a calculated one from the Alexandria database"}, "ground_state": {"method": "r²SCAN+rVV10", "program": "our DFT code", "energy_above_hull_meV_per_atom": 12, "magnetic_order": "none"}, "notes_on_the_results": {"notes": ["The rest of the states lies in shells that aren't named, such as most elements' outer s, or in no orbital, as between the atoms. At the conduction-band bottom it is so large that the named shells are a poor description. Most metals' empty p shells aren't projected on, so their neighbours' counts and shares take in part of that weight."]}, "run_times": {"this_property": ["Our DFT code, r²SCAN+rVV10 single point with density of states (13 atoms, 4×4×4 k-mesh, 9×9×9 k-mesh for the density of states): 23 s on 16 vCPUs (AMD EPYC)."]}}